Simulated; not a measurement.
{"formula": "Ni15RhAl4", "space_group": "P4/mmm", "property": "electric field gradients and quadrupole couplings", "method": {"name": "r²SCAN", "program": "our DFT code", "known_error": "In our tests on 74 crystals, none a known magnet or with a U, 83 quadrupole couplings lay typically 10% from the measured ones, but small ones can be far off, and in four salts with nearly degenerate d orbitals Fe's Mössbauer splittings were mostly 1.6 to 3 times too large."}, "notes": ["The gradients are for atoms at rest. Vzz is the tensor's principal value of largest size. A coupling is the size of eQVzz/h, for the isotope's tabulated quadrupole moment Q (Stone, IAEA, INDC(NDS)-0833, 2021). A site's number counts its element's sites in the structure's order.", "The gradients are those of the magnetic state, whose order, uneven filling of the orbitals or slight distortion can give a site a gradient or an asymmetry that the structure's symmetry forbids. Where it makes a site's atoms differ, the largest is given. An NQR line leaves out the hyperfine field of that order, which would split it.", "The remaining notes are on the crystal's structure and ground state.", "r²SCAN can give a metal moments that are too large, or that the real one lacks, and can choose the wrong order."], "caution": "Some of these results are doubtful; see the notes after them.", "values": {"sites": {"Ni1": {"Vzz_1e21_V_per_m2": 1.64, "asymmetry": 0.0, "isotope": "61Ni", "quadrupole_coupling_size_MHz": 6.43, "highest_NQR_line_MHz": 3.21}, "Ni2": {"Vzz_1e21_V_per_m2": -1.52, "asymmetry": 0.04, "isotope": "61Ni", "quadrupole_coupling_size_MHz": 5.97, "highest_NQR_line_MHz": 2.98}, "Ni3": {"Vzz_1e21_V_per_m2": -1.39, "asymmetry": 0.0, "isotope": "61Ni", "quadrupole_coupling_size_MHz": 5.45, "highest_NQR_line_MHz": 2.72}, "Ni4": {"Vzz_1e21_V_per_m2": -1.38, "asymmetry": 0.0, "isotope": "61Ni", "quadrupole_coupling_size_MHz": 5.4, "highest_NQR_line_MHz": 2.7}, "Ni5": {"Vzz_1e21_V_per_m2": -0.16, "asymmetry": 0.45, "isotope": "61Ni", "quadrupole_coupling_size_MHz": 0.646, "highest_NQR_line_MHz": 0.334}, "Ni6": {"Vzz_1e21_V_per_m2": -1.72, "asymmetry": 0.04, "isotope": "61Ni", "quadrupole_coupling_size_MHz": 6.75, "highest_NQR_line_MHz": 3.37}, "Rh": {"Vzz_1e21_V_per_m2": -1.27, "asymmetry": 0.0}, "Al1": {"Vzz_1e21_V_per_m2": -0.06, "asymmetry": 0.0, "Vzz_axis": "along c", "isotope": "27Al", "quadrupole_coupling_size_MHz": 0.21, "highest_NQR_line_MHz": 0.063}, "Al2": {"Vzz_1e21_V_per_m2": 0.02}}}, "structure": {"cell": {"a": 3.542, "c": 17.67}, "sites": [["Ni", "1a", 0, 0, 0], ["Ni", "2e", 0, 0.5, 0.5], ["Ni", "2g", 0, 0, 0.2018], ["Ni", "2g", 0, 0, 0.4005], ["Ni", "4i", 0, 0.5, 0.1022], ["Ni", "4i", 0, 0.5, 0.3015], ["Rh", "1c", 0.5, 0.5, 0], ["Al", "2h", 0.5, 0.5, 0.2035], ["Al", "2h", 0.5, 0.5, 0.4012]], "relaxed_in": "r²SCAN", "starting_structure": "a calculated one from the Alexandria database"}, "ground_state": {"method": "r²SCAN", "program": "our DFT code", "energy_above_hull_meV_per_atom": 42, "magnetic_order": "ferromagnetic"}, "notes_on_the_results": {"notes": ["At Al2, a coarser mesh of k-points changes the gradient by 72%.", "By Löwdin's projections, Al1's p orbital along the axis of Vzz holds 0.88 electrons, and the two across it 0.86 each on average; Al2's p orbital along the axis of Vzz holds 0.84 electrons, and the two across it 0.84 each on average. These counts move charge from anions to cations, so they compare only between sites with like neighbours, and to about 0.03 electron. In our tests an imbalance of under 0.2 electron followed the gradient poorly.", "The gradient at Ni1, Ni2, Ni3, Ni4, Ni5 and Ni6 is less sure than the known error says. In our repeats of gradients over 0.3 × 10²¹ V/m² that passed our other checks, our DFT code's and VASP's sizes differed by over a quarter at 17 of 48 sites of Ni and 12 of 44 of Ir, against 4% of all others.", "At Ni1, Ni2, Ni3, Ni4, Ni5, Ni6 and Rh, a coarser mesh of k-points may change the gradient by up to a quarter, or by 0.04 × 10²¹ V/m² where it is small.", "At Al2 the asymmetry comes out as 0.00, with Vzz along c, and 27Al's coupling and highest NQR line as 0.063 and 0.019 MHz. Only Vzz is given as a value, and it shows only that the gradient is near zero, since in a metal so small a one may be mostly the k-mesh's noise.", "The remaining notes are on the crystal's structure and ground state.", "The ground state leaves out spin–orbit coupling, which is strong on Rh, and can change or remove the moments, and with them the order and any gap."]}, "run_times": {"this_property": ["Our DFT code, r²SCAN single point with electric field gradients, 2 runs (20 atoms, spin-polarised): 60 s (392 k-points) and 98 s (900 k-points) on 16 vCPUs (AMD EPYC).", "Our DFT code, r²SCAN single point (20 atoms, 968 k-points, spin-polarised): 4.4 min on 16 vCPUs (Intel Xeon).", "Together these used 1.9 vCPU-hours."]}}